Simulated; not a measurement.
{"formula": "TeO3", "space_group": "Pnna", "property": "orbital make-up of the electronic states", "method": {"name": "r²SCAN, with Löwdin's projections of the states", "program": "our DFT code", "known_error": "In our tests on 61 crystals, our DFT code and VASP agreed within 0.05 eV on a centre and 1 point on a share nine times in ten, but another choice of orbitals often changes a share by 10 to 60% of itself, and typically moves a centre by 0.1 eV, or by 0.3 for an early metal's d and 0.7 for a metal's p."}, "notes": ["Our DFT code projects the states on free atoms' orbitals, made orthogonal by Löwdin's method, and our own script averages over energy, so counts and shares are approximate.", "A shell's centre is the mean energy of the middle 80% of its filled states, over all its element's atoms, and its marks are the means around their 10% and 90% points. Its count includes its share of the bonds, so a formally empty shell has one too.", "What a shell has below the lowest energy that is counted, as in the 2s bands of N, O and F, is left out, so its count can be short.", "Energies are from the valence-band top, and states are counted down to −12 eV, or −17 for Te 5s. A shell may have gaps between its marks, so its centre is a mean and needn't be a level. Weight in a distant band can pull a mark far out, and the centre too.", "The shares of the highest filled and the lowest empty state are means over any states that are degenerate with them. Those within 0.3 eV can differ, since a flatter band nearby can outweigh that state.", "The rest of the states lies in shells that aren't named, such as most elements' outer s, or in no orbital, as between the atoms.", "These states are calculated without spin–orbit coupling, which would split Te 5p.", "The remaining notes are on the crystal's structure and ground state.", "The gap in r²SCAN is typically 20 to 30% too narrow, by our tests."], "values": {"filled_shells": {"Te 5s": {"electrons_per_atom": 0.7, "centre_eV": -9.97, "lower_mark_eV": -11.8, "upper_mark_eV": -6.9}, "Te 5p": {"electrons_per_atom": 1.3, "centre_eV": -5.45, "lower_mark_eV": -7.8, "upper_mark_eV": -3.1}, "O 2p": {"electrons_per_atom": 4.9, "centre_eV": -2.34, "lower_mark_eV": -6.5, "upper_mark_eV": -0.5}}, "shares_within_0.3_eV_of_the_valence_band_top_percent": {"O 2p": 98, "the rest": 1}, "shares_within_0.3_eV_of_the_conduction_band_bottom_percent": {"O 2p": 47, "Te 5s": 39, "Te 5p": 1, "the rest": 12}, "shares_of_the_highest_filled_state_percent": {"O 2p": 99, "the rest": 1}, "shares_of_the_lowest_empty_state_percent": {"O 2p": 46, "Te 5s": 41, "Te 5p": 1, "the rest": 12}}, "structure": {"cell": {"a": 5.141, "b": 4.819, "c": 8.363}, "sites": [["Te", "4c", 0.25, 0, 0.0925], ["O", "4d", 0.1136, 0.25, 0.25], ["O", "8e", 0.065, 0.2133, 0.9266]], "relaxed_in": "r²SCAN", "starting_structure": "a calculated one from the Alexandria database"}, "ground_state": {"method": "r²SCAN", "program": "our DFT code", "energy_above_hull_meV_per_atom": 42, "magnetic_order": "none"}, "notes_on_the_results": {"notes": ["The remaining notes are on the crystal's structure and ground state.", "The crystal lies 42 meV per atom above another structure of this formula, a measured one (COD 7035629) in space group R-3c."]}, "run_times": {"this_property": ["Our DFT code, r²SCAN single point with density of states (16 atoms, 75 k-points, 924-point k-mesh for the density of states): 12 s on 16 vCPUs (AMD EPYC)."]}}